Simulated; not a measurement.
{"material": "amorphous Be₀.₈Sr₀.₂O₁ on 4H-SiC", "family": "amorphous insulators on GaN and silicon carbide", "design": {"channel": "4H-SiC", "host": "Be", "guest": "Sr", "share": 0.2, "nitrogen": 0}, "what": "one cell of amorphous Be₀.₈Sr₀.₂O₁", "formula": "Be56Sr14O70", "method": "Quenched from the melt with the learned potential PET-MAD, which also gave the vibrations, and relaxed with its cell in r²SCAN (our DFT code). The gap with vibrations is from one snapshot, so its difference from the gap at rest is noisy. A gap is at Γ. It passes over one filled level for every 20 anions, and up to as many empty ones that are spread over fewer than ten atoms. The optical permittivity is from r²SCAN in VASP.", "check_against_measurements": {"summary": "Barriers for holes were compared with 18 photoemission values from three groups, mostly of simple oxides on GaN. A change of insulator within one group's values was 0.63 eV off, against 1.03 eV for predicting no change, but among the metal oxides alone it was hardly better than predicting no change. Barriers for electrons failed the same check (1.6 eV off, no better than no change), and oxynitrides, the interface's own dipole and the other properties are unchecked.", "properties": {"barrier for holes": {"bar": "missed, with an error in a change of 0.63 eV, where 0.5 was allowed and predicting no change gives 1.03", "least_change_taken_as_resolved": "0.65 eV"}}, "failed": {"barrier for electrons": "an error in a change of 1.63 eV, against a bar of 0.50 and 1.60 for predicting no change"}}, "known_limit": "Against 12 measured cases on GaN and SiC, ten of this method's conduction edges were within about 0.8 eV, as often high as low. MgO's was about 3 eV too low, and that of an oxide of Al and Ti 1.5 eV too high. So a change in the barrier for electrons between insulators was no better than predicting none.", "caveats": ["By our own rule, a cell is partly crystallised if its cations' strongest Bragg peak is over half a perfect crystal's. Glassy ones have 0.15 to 0.4 of it, and some lie between.", "The hybrid's gaps of these glasses can miss those of real films by about 2 eV either way. Silica's is 9.9 eV against a measured 8.9 (Afanas'ev and Stesmans, 2000), and MgO's barriers on GaN are 2.3 eV for holes and 0.1 for electrons, against a measured 1.2 and 2.8 (Supardan and colleagues, 2019)."], "quench_ps": 14.7, "partly_crystallised": false, "density_g_cm3": 3.12, "optical_permittivity_zz": 2.773, "gap_ev": {"r2scan": 4.533, "hse06": 5.607, "dielectric_dependent_pbe0": 7.392, "dielectric_dependent_pbe0_with_vibrations": 7.05}, "cations": {"Be": {"anions_around": 3.464, "median_bond_angstrom": 1.59}, "Sr": {"anions_around": 7.143, "median_bond_angstrom": 2.602}}, "largest_force_left_ev_angstrom": 0.032, "structure_from_learned_potential": {"lattice_angstrom": [[11.499, 0.0, 0.0], [0.0, 11.499, 0.0], [0.0, 0.0, 11.499]], "sites_fractional": [["O", 0.8357, 0.0954, 0.908], ["Sr", 0.7616, 0.4841, 0.972], ["Sr", 0.7849, 0.1675, 0.1141], ["Be", 0.3741, 0.513, 0.2287], ["Be", 0.5918, 0.932, 0.7232], ["Sr", 0.3409, 0.9566, 0.9624], ["Be", 0.3061, 0.2183, 0.9854], ["Be", 0.9671, 0.3805, 0.7719], ["O", 0.6626, 0.6586, 0.104], ["O", 0.4474, 0.6294, 0.1982], ["O", 0.1295, 0.601, 0.1855], ["O", 0.6088, 0.8617, 0.3726], ["O", 0.6282, 0.4938, 0.8207], ["O", 0.0958, 0.1654, 0.2205], ["Be", 0.5822, 0.6087, 0.201], ["Sr", 0.0056, 0.7566, 0.353], ["Be", 0.6076, 0.3921, 0.7359], ["Be", 0.3524, 0.4962, 0.4617], ["O", 0.9482, 0.3074, 0.8883], ["O", 0.4854, 0.9071, 0.8013], ["Be", 0.5277, 0.2027, 0.3629], ["Be", 0.5664, 0.8894, 0.916], ["O", 0.8576, 0.6787, 0.8769], ["O", 0.278, 0.7297, 0.0549], ["Be", 0.3372, 0.5643, 0.6592], ["Be", 0.1541, 0.9112, 0.7643], ["O", 0.3063, 0.6957, 0.6638], ["O", 0.8143, 0.7909, 0.251], ["O", 0.3456, 0.1832, 0.6016], ["Be", 0.9932, 0.2581, 0.6323], ["Be", 0.0211, 0.8198, 0.6438], ["Be", 0.0606, 0.0602, 0.7408], ["O", 0.0532, 0.7202, 0.0079], ["O", 0.4441, 0.3929, 0.9428], ["Sr", 0.5544, 0.1564, 0.6224], ["O", 0.2102, 0.2848, 0.9233], ["Be", 0.8169, 0.8982, 0.1509], ["O", 0.0922, 0.3162, 0.7221], ["O", 0.4867, 0.398, 0.1752], ["O", 0.1392, 0.9848, 0.1152], ["O", 0.6318, 0.5435, 0.3095], ["Be", 0.7148, 0.0561, 0.8718], ["O", 0.5985, 0.2428, 0.0149], ["O", 0.1948, 0.6132, 0.8606], ["Be", 0.3889, 0.1177, 0.2003], ["Be", 0.3343, 0.0498, 0.3841], ["O", 0.4907, 0.0574, 0.1305], ["O", 0.0361, 0.9842, 0.3363], ["Be", 0.7871, 0.7055, 0.1473], ["Be", 0.0609, 0.2857, 0.1836], ["O", 0.0663, 0.1163, 0.8671], ["Be", 0.5805, 0.5832, 0.4295], ["Be", 0.573, 0.3938, 0.4924], ["Be", 0.9376, 0.6381, 0.7747], ["O", 0.9496, 0.3144, 0.1151], ["O", 0.4175, 0.1618, 0.9265], ["O", 0.2151, 0.0523, 0.4729], ["Be", 0.1962, 0.9253, 0.2231], ["Be", 0.7766, 0.3098, 0.5999], ["Be", 0.5258, 0.1231, 0.0106], ["O", 0.5855, 0.3232, 0.379], ["Be", 0.5701, 0.7174, 0.0058], ["Be", 0.7694, 0.7688, 0.9213], ["Be", 0.5514, 0.9791, 0.4095], ["O", 0.5945, 0.8811, 0.601], ["Be", 0.1732, 0.4754, 0.1182], ["O", 0.0141, 0.2664, 0.4931], ["O", 0.7876, 0.1927, 0.5259], ["O", 0.6464, 0.7781, 0.8886], ["Be", 0.9324, 0.1657, 0.8438], ["O", 0.0548, 0.8758, 0.5287], ["O", 0.6081, 0.1011, 0.4057], ["Be", 0.2465, 0.7042, 0.7797], ["Sr", 0.4288, 0.8347, 0.2485], ["O", 0.0392, 0.5443, 0.3855], ["Be", 0.0328, 0.603, 0.0875], ["Be", 0.2013, 0.7139, 0.1648], ["O", 0.6817, 0.0268, 0.7458], ["Be", 0.2497, 0.0969, 0.5981], ["O", 0.4872, 0.4978, 0.4819], ["Be", 0.9995, 0.3596, 0.0016], ["O", 0.9759, 0.6985, 0.6636], ["O", 0.2766, 0.4805, 0.5713], ["O", 0.3083, 0.4985, 0.1009], ["Be", 0.9028, 0.2143, 0.4478], ["O", 0.8013, 0.9773, 0.3974], ["O", 0.8931, 0.6116, 0.1093], ["O", 0.1301, 0.3921, 0.225], ["O", 0.0725, 0.4802, 0.0116], ["Be", 0.378, 0.6299, 0.0605], ["Sr", 0.9917, 0.9493, 0.9687], ["Be", 0.1037, 0.9757, 0.4526], ["O", 0.477, 0.6221, 0.9643], ["O", 0.8574, 0.169, 0.3284], ["O", 0.2019, 0.0199, 0.7026], ["Sr", 0.8388, 0.9877, 0.6129], ["Be", 0.1438, 0.5139, 0.3034], ["Be", 0.5902, 0.9632, 0.0961], ["O", 0.6198, 0.0173, 0.9631], ["O", 0.2022, 0.8014, 0.2627], ["Be", 0.4087, 0.4181, 0.0652], ["Be", 0.0393, 0.0382, 0.2062], ["Be", 0.5079, 0.2753, 0.9057], ["Sr", 0.2103, 0.2701, 0.3974], ["O", 0.293, 0.4984, 0.3401], ["O", 0.6952, 0.9546, 0.1803], ["Be", 0.4848, 0.5098, 0.8747], ["Be", 0.2032, 0.1055, 0.1632], ["Sr", 0.571, 0.668, 0.716], ["Sr", 0.3222, 0.333, 0.7463], ["O", 0.9917, 0.5154, 0.7998], ["O", 0.8844, 0.3556, 0.6628], ["Sr", 0.8789, 0.446, 0.2708], ["O", 0.5164, 0.8465, 0.0446], ["Be", 0.7471, 0.1138, 0.4083], ["O", 0.8318, 0.8162, 0.0329], ["Be", 0.6164, 0.8034, 0.4937], ["Be", 0.1816, 0.7203, 0.9523], ["O", 0.3, 0.1799, 0.1128], ["Be", 0.8999, 0.0293, 0.3169], ["Be", 0.6035, 0.4108, 0.2722], ["Sr", 0.0644, 0.5056, 0.5854], ["O", 0.6508, 0.3691, 0.6015], ["O", 0.291, 0.0149, 0.2534], ["Be", 0.7254, 0.8918, 0.3076], ["O", 0.9592, 0.1358, 0.6905], ["O", 0.4232, 0.9606, 0.4321], ["Be", 0.589, 0.3324, 0.1106], ["O", 0.548, 0.2827, 0.7776], ["Be", 0.1108, 0.2462, 0.8468], ["O", 0.7001, 0.3718, 0.1721], ["Be", 0.9191, 0.7081, 0.0007], ["O", 0.0204, 0.9137, 0.7494], ["O", 0.6205, 0.6762, 0.5099], ["O", 0.2157, 0.8247, 0.8434], ["Sr", 0.3643, 0.8853, 0.6155], ["O", 0.4207, 0.5211, 0.7501], ["O", 0.4012, 0.1727, 0.3326], ["O", 0.911, 0.0015, 0.1695], ["Be", 0.0954, 0.5317, 0.8856]]}, "structure_after_r2scan": {"lattice_angstrom": [[11.448, -0.07, 0.049], [-0.07, 11.562, -0.087], [0.049, -0.087, 11.467]], "sites_fractional": [["O", 0.8352, 0.0944, 0.9101], ["Sr", 0.7675, 0.4797, 0.9661], ["Sr", 0.7848, 0.1674, 0.1161], ["Be", 0.3685, 0.525, 0.2297], ["Be", 0.5906, 0.9309, 0.7233], ["Sr", 0.3407, 0.9557, 0.9648], ["Be", 0.3085, 0.2167, 0.9865], ["Be", 0.9676, 0.3789, 0.7744], ["O", 0.6625, 0.6587, 0.1008], ["O", 0.4486, 0.6331, 0.1989], ["O", 0.1286, 0.6005, 0.1853], ["O", 0.6042, 0.8607, 0.3718], ["O", 0.6309, 0.4971, 0.8204], ["O", 0.0955, 0.1667, 0.2216], ["Be", 0.5831, 0.6092, 0.1992], ["Sr", 0.0001, 0.7557, 0.3554], ["Be", 0.6086, 0.3953, 0.7348], ["Be", 0.3531, 0.5004, 0.4614], ["O", 0.9414, 0.3092, 0.8911], ["O", 0.4851, 0.9041, 0.8033], ["Be", 0.5271, 0.2023, 0.3647], ["Be", 0.5669, 0.8876, 0.9166], ["O", 0.8595, 0.6775, 0.8756], ["O", 0.2781, 0.7304, 0.0544], ["Be", 0.3414, 0.5599, 0.6591], ["Be", 0.1518, 0.9109, 0.7645], ["O", 0.315, 0.6919, 0.6635], ["O", 0.8121, 0.792, 0.2502], ["O", 0.3492, 0.178, 0.6066], ["Be", 0.9935, 0.2553, 0.6338], ["Be", 0.0181, 0.8194, 0.6438], ["Be", 0.0578, 0.0592, 0.741], ["O", 0.0551, 0.7192, 0.0085], ["O", 0.4475, 0.3926, 0.9434], ["Sr", 0.5573, 0.1552, 0.6241], ["O", 0.2131, 0.2819, 0.925], ["Be", 0.8155, 0.8977, 0.1506], ["O", 0.0928, 0.3134, 0.726], ["O", 0.4896, 0.3969, 0.173], ["O", 0.1383, 0.9854, 0.1145], ["O", 0.6338, 0.5436, 0.3062], ["Be", 0.7144, 0.0553, 0.8721], ["O", 0.6022, 0.2413, 0.0119], ["O", 0.1973, 0.6129, 0.8591], ["Be", 0.3886, 0.1177, 0.2019], ["Be", 0.3314, 0.0502, 0.3856], ["O", 0.4909, 0.0587, 0.1309], ["O", 0.0352, 0.9838, 0.3343], ["Be", 0.7866, 0.7058, 0.1454], ["Be", 0.0616, 0.2865, 0.1856], ["O", 0.0638, 0.118, 0.8675], ["Be", 0.5868, 0.5859, 0.4278], ["Be", 0.5724, 0.3976, 0.4925], ["Be", 0.9406, 0.6362, 0.7739], ["O", 0.9506, 0.3145, 0.118], ["O", 0.4195, 0.1605, 0.926], ["O", 0.2116, 0.0551, 0.4733], ["Be", 0.1897, 0.9271, 0.226], ["Be", 0.7762, 0.311, 0.6008], ["Be", 0.5272, 0.1224, 0.0098], ["O", 0.582, 0.3247, 0.3792], ["Be", 0.5707, 0.7173, 0.0048], ["Be", 0.7706, 0.7665, 0.9207], ["Be", 0.5486, 0.9784, 0.4108], ["O", 0.5909, 0.8801, 0.5999], ["Be", 0.1738, 0.4756, 0.1182], ["O", 0.0148, 0.2669, 0.4946], ["O", 0.7861, 0.1932, 0.5276], ["O", 0.6478, 0.7785, 0.8873], ["Be", 0.9307, 0.1672, 0.8473], ["O", 0.0474, 0.8791, 0.5291], ["O", 0.6065, 0.1009, 0.4055], ["Be", 0.2489, 0.7032, 0.7772], ["Sr", 0.4239, 0.8362, 0.2473], ["O", 0.0362, 0.5445, 0.3858], ["Be", 0.0325, 0.6018, 0.087], ["Be", 0.1966, 0.7159, 0.1629], ["O", 0.6817, 0.0256, 0.7456], ["Be", 0.2487, 0.0959, 0.5991], ["O", 0.4893, 0.5041, 0.4819], ["Be", 0.9985, 0.3589, 0.0035], ["O", 0.9792, 0.6959, 0.6625], ["O", 0.2779, 0.4761, 0.5709], ["O", 0.3101, 0.5011, 0.1008], ["Be", 0.9023, 0.2152, 0.4484], ["O", 0.7986, 0.9772, 0.3974], ["O", 0.8927, 0.6115, 0.108], ["O", 0.1342, 0.3926, 0.2253], ["O", 0.0736, 0.479, 0.011], ["Be", 0.3773, 0.6313, 0.0575], ["Sr", 0.9902, 0.9507, 0.9689], ["Be", 0.1, 0.9775, 0.4526], ["O", 0.4761, 0.6232, 0.9619], ["O", 0.8573, 0.1673, 0.3297], ["O", 0.1988, 0.0189, 0.7024], ["Sr", 0.8382, 0.9866, 0.6107], ["Be", 0.1421, 0.5159, 0.304], ["Be", 0.5895, 0.9634, 0.0961], ["O", 0.6191, 0.016, 0.9632], ["O", 0.1959, 0.8031, 0.2619], ["Be", 0.411, 0.4196, 0.0664], ["Be", 0.0379, 0.0399, 0.2052], ["Be", 0.5109, 0.2748, 0.9058], ["Sr", 0.212, 0.2716, 0.3967], ["O", 0.2914, 0.509, 0.3416], ["O", 0.6938, 0.9542, 0.1801], ["Be", 0.488, 0.5094, 0.8742], ["Be", 0.2032, 0.1057, 0.1639], ["Sr", 0.5724, 0.6675, 0.7134], ["Sr", 0.3249, 0.3316, 0.7476], ["O", 0.9932, 0.5144, 0.8003], ["O", 0.8851, 0.354, 0.6649], ["Sr", 0.8738, 0.4504, 0.2716], ["O", 0.5158, 0.8459, 0.0448], ["Be", 0.7459, 0.1128, 0.4092], ["O", 0.8329, 0.8143, 0.0331], ["Be", 0.6178, 0.8032, 0.4919], ["Be", 0.183, 0.7203, 0.951], ["O", 0.3014, 0.1798, 0.1141], ["Be", 0.8981, 0.0286, 0.3164], ["Be", 0.6008, 0.4104, 0.2702], ["Sr", 0.0634, 0.5013, 0.5839], ["O", 0.6523, 0.3743, 0.5998], ["O", 0.2885, 0.0152, 0.2539], ["Be", 0.7219, 0.8914, 0.3066], ["O", 0.9589, 0.1337, 0.6891], ["O", 0.4191, 0.961, 0.433], ["Be", 0.5912, 0.3311, 0.1083], ["O", 0.5525, 0.2843, 0.7776], ["Be", 0.1153, 0.2432, 0.8467], ["O", 0.7016, 0.3689, 0.1725], ["Be", 0.9204, 0.7071, 1.0], ["O", 0.0174, 0.9125, 0.7513], ["O", 0.636, 0.6773, 0.5075], ["O", 0.2154, 0.8242, 0.8396], ["Sr", 0.3643, 0.8858, 0.6188], ["O", 0.425, 0.5168, 0.7486], ["O", 0.3999, 0.1722, 0.3348], ["O", 0.9097, 0.0022, 0.1686], ["Be", 0.0976, 0.5302, 0.8852]]}, "run_times": ["r²SCAN and HSE06 on the channel's crystal in our DFT code (8 atoms): 8 s on 16 vCPUs (Intel Xeon).", "melt, quench and vibrations of the glass with PET-MAD, 6 runs (140 atoms): 1,829 to 1,855 s each on 4 vCPUs (Intel Xeon).", "r²SCAN relaxation of the glass in our DFT code, 6 runs (140 atoms): 88 to 543 s each on 16 vCPUs (AMD EPYC, Intel Xeon).", "levels of the glass in our DFT code, once with HSE06 and twice with dielectric-dependent PBE0, 6 runs (140 atoms): 239 to 446 s each on 16 vCPUs (AMD EPYC, Intel Xeon).", "melt and quench of the insulator on the channel with PET-MAD, 10 runs (310 atoms): 665 to 1,106 s each on 16 vCPUs (AMD EPYC, Intel Xeon).", "r²SCAN relaxation of the stack in our DFT code, 10 runs (406 atoms): 193 to 436 s each on 16 vCPUs (AMD EPYC, Intel Xeon)."]}